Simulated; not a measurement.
{"property": "formation energy and charge levels of a defect in a 2D semiconductor or insulator", "host": "monolayer MoS₂ (2H) under 2% biaxial compression", "formula": "MoS2", "defect": "an interstitial of Ni inside the layer", "symbol": "Ni_i", "series": ["Interstitials in monolayer MoS₂ under 2% biaxial compression, with what is put in changing", "Ni_i in monolayer MoS₂, with the biaxial strain changing"], "method": "Plane-wave PAW DFT, on a free-standing monolayer that repeats only in its plane, with no symmetry and no vibrations. r²SCAN+rVV10 made 96 rough relaxations in a cell of 48 sites at one k-point, from different sites, remade bonds, random moves and net spins, and from the lowest neutral shapes among 120 relaxations in a learned potential. The search had no starts from the learned potential PET-MAD. In 3,051 other cases its starts gave a neutral form over 0.1 eV (4% of a typical gap) below the other first starts' in 1.0%, and such a form of another defect in 2.4%. That test covered only neutral states. r²SCAN+rVV10 relaxed the lowest few at each charge in the main cell of 108 sites at Γ, and HSE06, which has no dispersion here, relaxed the lowest few of those, and each charge's shape at the next. r²SCAN+rVV10 also tried HSE06's lowest. rev-vdW-DF2 relaxed only r²SCAN+rVV10's lowest, or failing that HSE06's. Each of these three functionals has its own lattice, which is strained and held. Forces were brought under 0.025 eV/Å. The charges from −2 to +2 were tried. The screened hybrid is a single point on HSE06's structure. It is r²SCAN with a share of exact exchange that follows the sheet's calculated screening, from 6% at short range to 100% at long range. Spin–orbit coupling is only in the values that name it, which are single points with any moment along the normal. Each listed charge's lowest state in the main cell was tested by the DFT code's search for lower electronic states. A charged cell is corrected to a lone defect by our own form of the dielectric-slab correction (after Komsa and others, Phys. Rev. X 4, 031044), with r²SCAN+rVV10's static polarisabilities and the far atoms' potentials.", "no_result": "r²SCAN+rVV10 held a neutral interstitial only in the small cell, and in HSE06 it came out of the layer or displaced another atom. Only the lowest shapes were tried in HSE06, which may hold a higher one. Where it ended: One Ni lies 0.76 Å beyond the sheet's outer plane of atoms, in a hollow, with 3 S at 2.05 Å and 3 Mo at 2.90 Å.", "run_times": ["r²SCAN+rVV10 single point (48 atoms): 12 s on 4 vCPUs (AMD EPYC).", "r²SCAN+rVV10 rough relaxations of the search, up to eight in turn, in the DFT code, 24 runs (49 atoms): 155 to 2,422 s each on 4 vCPUs (AMD EPYC 9755).", "relaxations with a learned potential, and not DFT (49 atoms): 5 s on one shared H100.", "r²SCAN+rVV10 single point, 4 runs (108 to 109 atoms): 25 to 71 s each on 16 vCPUs (AMD EPYC, AMD EPYC 9755, Intel Xeon 6975P-C).", "r²SCAN+rVV10 relaxation, 13 runs (109 atoms): 68 to 375 s each on 16 vCPUs (AMD EPYC 9755).", "HSE06 single point (108 atoms): 11 s on one H200.", "HSE06 relaxation, 7 runs (109 atoms): 11 to 48 s each on one H100.", "r²SCAN+rVV10 search for a lower electronic state in the DFT code, 3 runs (109 atoms): 438 to 703 s each on 16 vCPUs (AMD EPYC 9755).", "HSE06 search for a lower electronic state in the DFT code, 4 runs (109 atoms): 38 to 62 s each on one H100.", "screened hybrid single point (108 atoms): 22 s on one H200.", "screened hybrid single point with a search for a lower electronic state in the DFT code, 3 runs (109 atoms): 34 to 110 s each on one H100.", "rev-vdW-DF2 single point (108 atoms): 20 s on 16 vCPUs (AMD EPYC).", "rev-vdW-DF2 relaxation with a search for a lower electronic state in the DFT code, 3 runs (109 atoms): 116 to 303 s each on 16 vCPUs (AMD EPYC 9755).", "r²SCAN+rVV10 spin–orbit single point (108 atoms): 13 s on one H200.", "r²SCAN+rVV10 spin–orbit single point with a search for a lower electronic state in the DFT code, 2 runs (109 atoms): 23 to 32 s each on one H100."]}